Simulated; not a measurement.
{"formula": "CsLu3Cu2Te6", "space_group": "C2/m", "property": "relaxed structure and formation energy", "method": {"name": "r²SCAN+rVV10", "program": "dft"}, "notes": ["A learned potential took the relaxation's first steps, and DFT finished it. No distortion of lower symmetry was looked for, except any that an order of spins or orbitals brings, so the crystal may be unstable against one.", "The values with spin–orbit coupling rest on a further run, with no atom moved. All the others leave it out.", "The hull is built from a list of measured and predicted phases of these elements, in the same method. Most of those were relaxed by a learned potential and then loosely by DFT, which in a few left the potential's cell as it was.", "In our tests the cohesive energies of 22 transition metals missed by 0.4 eV per atom on average, and a compound carries its elements' errors in proportion.", "A label such as Lu1 counts that element's sites, in the structure's order.", "The formation energy is relative to bcc Cs, hcp Lu (ferromagnetic in r²SCAN+rVV10, unlike the real metal; the moments lower that metal by about 25 meV per Lu atom), fcc Cu and trigonal Te.", "Our list of phases has no other structure of this formula, so none was compared.", "r²SCAN+rVV10 puts Cu's and Ag's filled d levels too high, so such a compound's gap is typically 0.6 to 1.1 eV too narrow, and can close.", "With spin–orbit coupling a gap in r²SCAN+rVV10 is usually too narrow, so it needn't be nearer the real one than the gap without."], "caution": "Some of these results are doubtful; see the notes after them.", "structure": {"cell": {"a": 18.3, "b": 4.224, "c": 10.496, "beta": 114.25}, "sites": [["Cs", "2a", 0, 0, 0], ["Lu", "2c", 0, 0, 0.5], ["Lu", "4i", 0.2869, 0, 0.3638], ["Cu", "4i", 0.2712, 0, 0.0799], ["Te", "4i", 0.1385, 0, 0.4177], ["Te", "4i", 0.2994, 0, 0.8582], ["Te", "4i", 0.4239, 0, 0.2804]], "relaxed_in": "r²SCAN+rVV10", "before_relaxation": {"source": "a calculated one, made by putting other elements into a structure from the Materials Project or the Crystallography Open Database and relaxing it with the learned potential PET-OMat", "space_group": "C2/m", "cell": {"a": 18.461, "b": 4.275, "c": 10.646, "beta": 113.59}, "sites": [["Cs", "2a", 0, 0, 0], ["Lu", "2c", 0, 0, 0.5], ["Lu", "4i", 0.287, 0, 0.362], ["Cu", "4i", 0.2732, 0, 0.0815], ["Te", "4i", 0.1403, 0, 0.4227], ["Te", "4i", 0.2982, 0, 0.8568], ["Te", "4i", 0.4252, 0, 0.2837]]}}, "values": {"formation_energy_eV_per_atom": -1.203, "energy_above_hull_meV_per_atom": 0, "cohesive_energy_eV_per_atom": 4.36, "band_gap_eV": 0.57, "gap_is_direct": false, "least_direct_gap_eV": 0.85, "density_g_per_cm3": 6.96, "volume_Å3_per_atom": 30.82, "magnetic_order": "none", "formation_energy_with_spin_orbit_eV_per_atom": -1.194, "band_gap_with_spin_orbit_eV": 0.44, "least_direct_gap_with_spin_orbit_eV": 0.79, "dimensions_of_bonding": 3, "is_polar": false, "nearest_neighbours_Å": {"Cu–Te": 2.58, "Lu–Cu": 2.87, "Lu–Te": 2.97, "Cs–Te": 3.96}, "neighbours": {"Cs": "10 Te (4 at 3.96, 2 at 4.06 and 4 at 4.29 Å) and 2 Cs at 4.22 Å", "Lu1": "6 Te (2 at 2.99 and 4 at 3.01 Å) [LuTe₆ octahedron]", "Lu2": "1 Cu at 2.87 Å and 6 Te at 2.97 to 3.06 Å [LuTe₆ octahedron, angles 85 to 93°]", "Cu": "4 Te (1 at 2.58, 2 at 2.69 and 1 at 2.72 Å), 2 Cu at 2.61 Å and 1 Lu at 2.87 Å [CuTe₄ tetrahedron, angles 100 to 121°]", "Te1": "4 Lu (2 at 2.99 and 2 at 3.00 Å) and 1 Cs at 4.06 Å", "Te2": "3 Cu (1 at 2.58 and 2 at 2.69 Å), 2 Lu at 3.06 Å and 2 Cs at 3.96 Å", "Te3": "1 Cu at 2.72 Å, 3 Lu (1 at 2.97 and 2 at 3.01 Å) and 2 Cs at 4.29 Å"}, "lowest_mixture_of_other_formulas": [{"formula": "CsLu3Te5", "space_group": "Pnma", "share_of_atoms": 0.75, "formation_energy_eV_per_atom": -1.582, "structure_is_by_analogy": true}, {"formula": "Cu7Te4", "space_group": "P-3m1", "share_of_atoms": 0.229, "formation_energy_eV_per_atom": -0.071, "structure_is_from": "OQMD"}, {"formula": "Cu", "share_of_atoms": 0.021}], "energy_above_that_mixture_meV_per_atom": 0}, "notes_on_the_results": {"notes": ["With a gap as narrow as this crystal's, r²SCAN+rVV10 can put the wrong valley lowest, as it does in Ge.", "Through its 6 Te, Lu1 shares edges with 6 Lu, and corners with 2 Lu (Lu–Te–Lu 175°) and 4 Cu. Through its 6 Te, Lu2 shares a face with 1 Cu, edges with 6 Lu, and corners with 1 Lu (Lu–Te–Lu 175°) and 4 Cu. Through its 4 Te, Cu shares a face with 1 Lu, edges with 2 Cu, and corners with 6 Lu and 2 Cu (Cu–Te–Cu 103°). That count leaves out Cs.", "No moments survive from a start with parallel spins.", "The band gap is indirect, from Γ to the zone-boundary point k = (0.5, 0.5, 0). The least direct gap lies at the zone-boundary point k = (1, 0, 0). Here k is in the reciprocal axes of the conventional cell."], "on_the_method": {"known_error": "On compounds with a large volume per atom in our tests, it missed measured formation enthalpies by 0.06 eV per atom and volumes by 1.7% on average. Its competing phases and elements may have used any of our builds. Put on one zero, their energies agreed within 0.13 meV per atom in nine of ten, but about one magnetic run in fifty ended in another state."}}, "run_times": {"relaxation_and_ground_state": ["The learned potential PET-MAD, first guess at the structure, which DFT may not use (12 atoms): 11 s on 4 vCPUs (AMD EPYC).", "r²SCAN+rVV10 single point, 2 runs (12 atoms, 36 k-points): 15 s and 41 s (spin-polarised) on 4 vCPUs (Intel Xeon).", "r²SCAN+rVV10 single point, 2 runs (12 atoms): 5 s (108 k-points) and 25 s (160 k-points) on 16 vCPUs.", "r²SCAN+rVV10 relaxation (12 atoms, 60 k-points, 5 steps): 19 s on 16 vCPUs (Intel Xeon).", "r²SCAN+rVV10 single point with band energies, 3 runs (12 atoms, 60 k-points): from 13 s (bands at 139 k-points) to 14 s (bands at 15 k-points) on 16 vCPUs, summing to 41 s.", "r²SCAN+rVV10+SOC single point with band energies, 2 runs (12 atoms, 36 k-points): 14 s (bands at 10 k-points) and 36 s (with a search for the band edges over many further k-points) on 16 vCPUs.", "Together these used 42 vCPU-minutes."]}}